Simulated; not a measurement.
{"formula": "Ni6RhGe", "space_group": "C2/m", "property": "magnetocrystalline anisotropy and orbital moments", "method": {"name": "r²SCAN with spin–orbit coupling, in the projected form, by second variation, summed by tetrahedra, without the spins' canting", "program": "dft", "known_error": "On 20 ferromagnetic metals in our tests, given their measured structures and orders, it had the measured easy direction for 16 and the anisotropy constant within a factor of two for 10, but another order can reverse its sign. r²SCAN has no unique form for spins that can tilt. On 60 random magnets with small cells, in the DFT code but with smearing, older PAW data and coarser k-meshes, the spin–orbit part in its multicollinear form, which we trust less, differed from the projected form's by a median of 21%, and had the other sign for 6."}, "notes": ["The anisotropy field is 2K/M, the magnetic hardness is √(K/μ₀M²), and the bound on the energy product is for a coercivity as large as that field.", "The anisotropy is for 0 K, and includes the dipolar energy. We haven't tested the orbital moments against measurements.", "An element's sites are numbered as they come in the structure.", "The remaining notes are on the crystal's structure and ground state.", "r²SCAN can give a metal moments that are too large, or that the real one lacks, and can choose the wrong order."], "caution": "The crystal's structure or ground state is in some doubt; see the notes after the results.", "structure": {"cell": {"a": 7.983, "b": 3.569, "c": 7.059, "beta": 116.29}, "sites": [["Ni", "4i", 0.2477, 0, 0.8707], ["Ni", "4i", 0.2491, 0, 0.3771], ["Ni", "4i", 0.498, 0, 0.2522], ["Rh", "2a", 0, 0, 0], ["Ge", "2c", 0, 0, 0.5]], "relaxed_in": "r²SCAN", "starting_structure": "a calculated one from the Alexandria database"}, "values": {"anisotropy_constant_MJ_per_m3": 0.49, "anisotropy_energy_meV_per_magnetic_atom": 0.039, "easy_axis": "[−0.07 0 1]", "hard_axis": "b", "direction_is_clear_of_the_k_point_error": true, "anisotropy_field_T": 2.5, "magnetic_hardness_parameter": 1.62, "bound_on_the_energy_product_kJ_per_m3": 46, "spin_magnetisation_T": 0.48, "orbital_moments_μB": {"spins along [−0.07 0 1]": {"Ni1": 0.044, "Ni2": 0.027, "Ni3": 0.04, "Rh": 0.051}, "spins along [1 0 0.57]": {"Ni1": 0.048, "Ni2": 0.036, "Ni3": 0.026, "Rh": 0.067}}}, "ground_state": {"method": "r²SCAN", "program": "dft", "energy_above_hull_meV_per_atom": 81, "magnetic_order": "ferromagnetic"}, "notes_on_the_results": {"notes": ["Spin–orbit coupling is added to the collinear state by second variation. In r²SCAN the spin moments within atomic spheres are Ni1 0.69, Ni2 0.48, Ni3 0.48, Rh 0.77 μB. The magnetic atoms are taken to be those of Ni1, Ni2, Ni3 and Rh.", "The easiest direction is [−0.07 0 1]. Spins along [1 0 0.57] cost 0.0390 meV per magnetic atom more, and along b, the hardest, 0.0829. The barrier between the first two is K = 0.49 MJ/m³, to within about 0.04 from the k-points and how they are summed.", "In meV per magnetic atom, the energy along [1 0 0.57] less that along [−0.07 0 1] is made of +0.0335 from spin–orbit coupling in second variation with smearing, +0.0059 from removing the smearing and −0.0003 from the dipolar fields between the atoms (without a sample's shape). Half the change in each element's spin–orbit energy is Ni +0.0133, Rh +0.0232, Ge −0.0014. That splits what two elements cause together equally between them, and would add up to the first part if second order were exact.", "Orbital moments are means over a site's atoms, projected on orthogonalised (Löwdin) atomic orbitals, in second variation, and positive where parallel to the atom's spin.", "The dipolar part is summed over the spin density of the run without spin–orbit coupling. It leaves out each atom's field on itself, taking an atom to be all the points that lie nearest to it.", "In its projected form, r²SCAN sees the spin density only along the direction that is being tested, so a tilt of the spins away from that direction has no exchange field. Symmetry lets the spins cant when they lie along some of these directions. The projected form leaves out the energy of that canting, which can exceed the whole anisotropy, and reverse its sign.", "The finest k-mesh has 12,150 points. The directions' energies are summed on it by tetrahedra, which have no smearing but converge more slowly with the k-mesh. The density, the spin and orbital moments and the elements' shares have a Gaussian smearing of 0.1 eV. The PAW data and the cutoff, of 528 eV, are the defaults of the DFT code.", "The remaining notes are on the crystal's structure and ground state.", "The ground state leaves out spin–orbit coupling, which is strong on Rh, and can change or remove the moments, and with them the order and any gap."]}, "run_times": {"this_property": ["r²SCAN single point (8 atoms, 450 k-points, spin-polarised): 27 s on 8 vCPUs (Intel Xeon).", "NumPy and SciPy, dipolar sum over the spin density: 3 s on 8 vCPUs (Intel Xeon).", "r²SCAN single point with force-theorem magnetic anisotropy, continued from the converged state, 2 runs (8 atoms, 450 k-points, spin-polarised): 6.1 min (3,600-point k-mesh for the non-self-consistent bands) and 12 min (12,150-point k-mesh for the non-self-consistent bands) on 8 vCPUs (Intel Xeon).", "Together these used 2.5 vCPU-hours."]}}